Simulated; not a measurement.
{"subject": "A step of wet etching: the Si–Si bond of SiH₂(OH)–SiH₃, attacked in water by OH⁻, with 3 further water molecules", "context": "The cluster is a free molecule that stands for one site of silicon, with no lattice to hold it. The etchant is met in TMAH, KOH and ammonia baths. Clusters and etchants are crossed systematically, so this needn't be a workable etch, and one step's rate isn't a film's etch rate.", "cluster_smiles": "O[SiH2:1][SiH3:2]", "etchant_smiles": "[OH-:3]", "numbered_atoms": "1 is the centre, 2 leaves it, and 3 or an atom like it attacks. Protons on N, O, S and halogens are free to move, so the names are of the starting forms.", "total_charge": -1, "method": {"search": "A learned potential (OrbMol-v2), with a correction for the solvent that we fitted to DFT, searched at random for the complexes, intermediates and saddles, with protons passing directly or by way of the other molecules. It kept only paths on which the named etchant breaks the named bond, though a water may bind the centre too, and which leave the cluster's other bonds whole. So an attack by another of the molecules, on another bond or on a capping group may be faster. Most of that search ran on a quicker network that we taught to copy the potential, which then refined the lowest. All structures are closed shells, so no path by way of radicals, or of the solid's own electrons and holes, was searched.", "structures_and_vibrations": "B3LYP-D4 in PySCF, in a C-PCM continuum of water with SMD's radii (but at least 2 Å for metals), then converged the lowest candidates, followed each saddle downhill to both its ends by relaxations in short steps, and gave the vibrations, by differences of its forces. Its basis is def2-SVP on H to F, and def2-TZVP on heavier atoms without the main groups' f functions, with diffuse functions on N, chalcogens and halogens. Every structure, vibration and energy here is from DFT or beyond. ", "energies": "Final energies are single points by PySCF, in the def2-TZVPD basis with density fitting, in SMD's continuum of water at 25 °C, with SMD18's radii for Br and I and at least 2 Å for each metal. Elements past Kr have def2's scalar-relativistic core potentials, and there is no other relativity, no spin–orbit coupling and no counterpoise correction. The second continuum is C-PCM, with 1.2 times the van der Waals radii (1.32 Å for H, and at least 2.4 Å for metals) and no surface tensions. The values in a vacuum are on the same structures. There most ions with two or more negative charges don't bind their last electrons, which only the basis holds in. CCSD(T) is a composite estimate of its basis limit in a vacuum, with ωB97M-V's solvation energy added: Hartree–Fock in quadruple zeta, MP2's correlation extrapolated from triple and quadruple zeta (both by PySCF), and Psi4's DLPNO-CCSD(T) less its local MP2 in triple zeta, with its normal cut-offs, but for a tight one on pairs and looser ones on triples. The bases are jun-cc-pV(n+d)Z for H, B to F and Al to Cl, cc-pwCVnZ for the d block, and aug-cc-pwCVnZ less its highest diffuse shell for the heavier p block, with core potentials from Cu on. The d block's outer cores and the heavier p block's d shells are correlated, and other cores are frozen. On 14 small reactions of ours, the local approximation was 0.014 eV (0.6% of their mean size) from canonical CCSD(T) on average, and at most 0.04 eV (3%), and bound every complex a little too weakly.", "charges_and_bond_orders": "Charges, Wiberg's bond orders (both in intrinsic atomic orbitals) and frontier levels are ωB97M-V's in SMD. Atoms are numbered by their lines in that point's own structure, and angles are in degrees.", "free_energies": "A free energy adds to each method's energy the zero-point and thermal terms of a rigid rotor and harmonic oscillator, with Grimme's free-rotor entropy for soft modes, at 1 mol/L. Each state is the lowest arrangement that was found for it, with no symmetry number or entropy of conformers, so values are for one bond. Changes of conformer and of hydrogen bonds, the moves of protons away from an intermediate's centre or within the reactants' and products' complexes, and a metal's uptake of water are all taken to be fast.", "barriers_and_rates": "The barrier is the largest rise in free energy along the path, from the separate reactants, their complex, or any intermediate that is reached before that rise's top. B3LYP-D4, with estimated thermal terms, judges which minima off the path are so reached. But where such a minimum seemed deep enough to raise the barrier, and its way in lay within about 30 kJ/mol of that top, ωB97M-V at 25 °C settles it for all methods. Every method's barrier is along the path that is lowest by ωB97M-V, which needn't be its own lowest. Rates are Eyring's, with no tunnelling or recrossing. The continuum is that of pure water at 25 °C at every temperature, which is a rough stand-in for a hot or concentrated bath, and its own entropy is counted in the energy. Bringing molecules together costs a gas's entropy here, so a barrier from the separate reactants probably grows too fast with temperature, by roughly 15 kJ/mol in 100 K, and these rates give no reliable activation energy."}, "known_errors": "These calculations missed their check against measurements, in every method. On 31 measured rates of molecules in water, ωB97M-V's barriers are 13 kJ/mol (17%) off on average, which is over a hundredfold in rate. It orders 49 of 53 clearly different pairs of molecules' rates rightly, but its differences are about as far off as the measured ones are large. Against 19 etch rates of Si, Ge and their compounds, each taken as one site's barrier, it's 27 kJ/mol (30%) off, and orders only 16 of 21 clear pairs rightly, so it doesn't predict selectivities. Its 22 activation energies are 30 kJ/mol (51%) too low on average. No molecule tested an oxidation, fluoride's attack on Si, or any bond of Si or Ge but Si–O, and nothing tested HfO₂, ZrO₂, a low-k film or any III–V compound but AlN. For Si–Si and Si–H bonds, ωB97M-V's barriers are 4 kJ/mol (5%) off on average against five etch rates of silicon, in baths with no oxidant. Water's own path also runs in such a bath, so a barrier above water's doesn't mean that this etchant slows the step. In our own tests, three new searches in place of the one, with an earlier and less thorough way of following them up, moved 102 barriers by 4 kJ/mol (6%) on average, 13 of them by over 10, and by at most 26. Converging and vibrating the structures again in a triple-zeta basis on every atom moved 21 smaller cases' barriers by 1.2 kJ/mol (1.4%) on average, and by at most 4. The forces leave out the grid's response. Adding it, on a finer grid, moved 34 structures' free energies by 0.3 kJ/mol on average (0.4% of a typical barrier), and by at most 3.", "separate_reactants": {"about": "The zero of every level is the cluster alone at 1 mol/L, and the etchant together with its waters at 1 mol/L, each in the continuum.", "cluster": {"centre": "Si2", "centre's_charge": 0.87, "centre's_neighbours": [{"atoms": "Si2–Si3", "group": "SiH₃, which leaves", "length_ang": 2.346, "bond_order": 0.99, "charge": 0.37}, {"atoms": "Si2–O1", "group": "OH", "length_ang": 1.669, "bond_order": 0.75, "charge": -0.92, "hydrogen_bonds_accepted": 0, "angle_from_the_leaving_atom": 106}, {"atoms": "Si2–H5", "group": "H", "length_ang": 1.489, "bond_order": 0.91, "charge": -0.18, "angle_from_the_leaving_atom": 111}, {"atoms": "Si2–H6", "group": "H", "length_ang": 1.489, "bond_order": 0.9, "charge": -0.18, "angle_from_the_leaving_atom": 111}], "highest_filled_eV": -10.13, "lowest_empty_eV": 0.879}, "etchant_with_its_waters": {"molecules": "OH⁻ + 3 H₂O", "highest_filled_eV": -9.85}}, "mechanism": "associative: the centre takes a new group, and the bond breaks afterwards", "lowest_path_found": [{"point": "the reactants' complex", "molecules": "Si₂H₅O⁻ + 4 H₂O", "free_energy_at_25_C_kJ_per_mol": {"ωB97M-V": -9.9, "PBE0-D3(BJ)": -10.8, "r²SCAN-D4": -16.8, "LC-ωPBE-D3(BJ)": -3.8, "CCSD(T)": -12.0, "ωB97M-V in C-PCM": -14.4}, "energy_without_thermal_terms_by_ωB97M-V_kJ_per_mol": -76.2, "centre": "Si2", "centre's_charge": 0.88, "centre's_neighbours": [{"atoms": "Si2–Si3", "group": "SiH₃, which leaves", "length_ang": 2.362, "bond_order": 0.94, "charge": 0.3}, {"atoms": "Si2–O1", "group": "O", "length_ang": 1.612, "bond_order": 0.91, "charge": -1.04, "hydrogen_bonds_accepted": 3, "angle_from_the_leaving_atom": 112}, {"atoms": "Si2–H9", "group": "H", "length_ang": 1.5, "bond_order": 0.88, "charge": -0.21, "angle_from_the_leaving_atom": 107}, {"atoms": "Si2–H10", "group": "H", "length_ang": 1.5, "bond_order": 0.88, "charge": -0.21, "angle_from_the_leaving_atom": 107}]}, {"point": "saddle 1", "what": "Between the two ends of its descents, Si2–O4 forms.", "unstable_mode_per_cm": "56i", "that_mode_mostly_changes": ["Si2–O4"], "free_energy_at_25_C_kJ_per_mol": {"ωB97M-V": 40.1, "PBE0-D3(BJ)": 42.2, "r²SCAN-D4": 33.4, "LC-ωPBE-D3(BJ)": 47.7, "CCSD(T)": 46.5, "ωB97M-V in C-PCM": 33.4}, "energy_without_thermal_terms_by_ωB97M-V_kJ_per_mol": -31.6, "centre": "Si2", "centre's_charge": 0.88, "centre's_neighbours": [{"atoms": "Si2–Si3", "group": "SiH₃, which leaves", "length_ang": 2.341, "bond_order": 0.96, "charge": 0.34}, {"atoms": "Si2–O1", "group": "OH", "length_ang": 1.662, "bond_order": 0.76, "charge": -0.93, "hydrogen_bonds_accepted": 0, "angle_from_the_leaving_atom": 116}, {"atoms": "Si2–O4", "group": "OH", "length_ang": 2.665, "bond_order": 0.1, "charge": -0.92, "hydrogen_bonds_accepted": 2, "angle_from_the_leaving_atom": 72}, {"atoms": "Si2–H9", "group": "H", "length_ang": 1.486, "bond_order": 0.89, "charge": -0.19, "angle_from_the_leaving_atom": 113}, {"atoms": "Si2–H10", "group": "H", "length_ang": 1.503, "bond_order": 0.87, "charge": -0.21, "angle_from_the_leaving_atom": 107}]}, {"point": "intermediate 1", "what": "an adduct", "molecules": "Si₂H₇O₂⁻ + 3 H₂O", "free_energy_at_25_C_kJ_per_mol": {"ωB97M-V": 11.6, "PBE0-D3(BJ)": 17.2, "r²SCAN-D4": 14.4, "LC-ωPBE-D3(BJ)": 18.2, "CCSD(T)": 16.9, "ωB97M-V in C-PCM": 6.7}, "energy_without_thermal_terms_by_ωB97M-V_kJ_per_mol": -61.8, "centre": "Si2", "centre's_charge": 0.9, "centre's_neighbours": [{"atoms": "Si2–Si3", "group": "SiH₃, which leaves", "length_ang": 2.37, "bond_order": 0.92, "charge": 0.26}, {"atoms": "Si2–O1", "group": "OH", "length_ang": 1.847, "bond_order": 0.48, "charge": -0.93, "hydrogen_bonds_accepted": 1, "angle_from_the_leaving_atom": 93}, {"atoms": "Si2–O5", "group": "OH", "length_ang": 1.853, "bond_order": 0.47, "charge": -0.92, "hydrogen_bonds_accepted": 1, "angle_from_the_leaving_atom": 90}, {"atoms": "Si2–H9", "group": "H", "length_ang": 1.497, "bond_order": 0.89, "charge": -0.21, "angle_from_the_leaving_atom": 116}, {"atoms": "Si2–H10", "group": "H", "length_ang": 1.489, "bond_order": 0.88, "charge": -0.21, "angle_from_the_leaving_atom": 123}]}, {"point": "saddle 2", "what": "Between the two ends of its descents, Si2–Si3 breaks.", "unstable_mode_per_cm": "121i", "that_mode_mostly_changes": ["Si2–Si3"], "free_energy_at_25_C_kJ_per_mol": {"ωB97M-V": 16.9, "PBE0-D3(BJ)": 25.0, "r²SCAN-D4": 21.8, "LC-ωPBE-D3(BJ)": 39.8, "CCSD(T)": 23.9, "ωB97M-V in C-PCM": 7.9}, "energy_without_thermal_terms_by_ωB97M-V_kJ_per_mol": -51.9, "centre": "Si2", "centre's_charge": 1.22, "centre's_neighbours": [{"atoms": "Si2–Si3", "group": "SiH₃, which leaves", "length_ang": 2.928, "bond_order": 0.42, "charge": -0.16}, {"atoms": "Si2–O1", "group": "OH", "length_ang": 1.687, "bond_order": 0.68, "charge": -0.89, "hydrogen_bonds_accepted": 1, "angle_from_the_leaving_atom": 87}, {"atoms": "Si2–O6", "group": "OH", "length_ang": 1.707, "bond_order": 0.63, "charge": -0.92, "hydrogen_bonds_accepted": 1, "angle_from_the_leaving_atom": 174}, {"atoms": "Si2–H9", "group": "H", "length_ang": 1.481, "bond_order": 0.85, "charge": -0.22, "angle_from_the_leaving_atom": 79}, {"atoms": "Si2–H10", "group": "H", "length_ang": 1.478, "bond_order": 0.86, "charge": -0.21, "angle_from_the_leaving_atom": 78}]}, {"point": "intermediate 2", "what": "an intermediate with the bond broken and a new group on the centre", "molecules": "SiH₄O₂ + SiH₃⁻ + 3 H₂O", "free_energy_at_25_C_kJ_per_mol": {"ωB97M-V": -14.7, "PBE0-D3(BJ)": -7.9, "r²SCAN-D4": -13.4, "LC-ωPBE-D3(BJ)": 8.6, "CCSD(T)": -7.2, "ωB97M-V in C-PCM": -23.7}, "energy_without_thermal_terms_by_ωB97M-V_kJ_per_mol": -78.3, "centre": "Si2", "centre's_charge": 1.36, "centre's_neighbours": [{"atoms": "Si2–Si3", "group": "SiH₃, which leaves", "length_ang": 4.115, "bond_order": 0, "charge": -0.26}, {"atoms": "Si2–O1", "group": "OH", "length_ang": 1.652, "bond_order": 0.76, "charge": -0.92, "hydrogen_bonds_accepted": 1, "angle_from_the_leaving_atom": 47}, {"atoms": "Si2–O5", "group": "OH", "length_ang": 1.644, "bond_order": 0.78, "charge": -0.95, "hydrogen_bonds_accepted": 0, "angle_from_the_leaving_atom": 97}, {"atoms": "Si2–H9", "group": "H", "length_ang": 1.478, "bond_order": 0.9, "charge": -0.19, "angle_from_the_leaving_atom": 152}, {"atoms": "Si2–H10", "group": "H", "length_ang": 1.485, "bond_order": 0.86, "charge": -0.22, "angle_from_the_leaving_atom": 74}]}, {"point": "saddle 3", "what": "Between the two ends of its descents, H8 moves from O1 to Si3.", "unstable_mode_per_cm": "1053i", "that_mode_mostly_changes": ["O1–H8", "Si3–H8"], "free_energy_at_25_C_kJ_per_mol": {"ωB97M-V": -12.1, "PBE0-D3(BJ)": -9.2, "r²SCAN-D4": -20.6, "LC-ωPBE-D3(BJ)": 6.5, "CCSD(T)": -3.5, "ωB97M-V in C-PCM": -19.5}, "energy_without_thermal_terms_by_ωB97M-V_kJ_per_mol": -65.1, "centre": "Si2", "centre's_charge": 1.35, "centre's_neighbours": [{"atoms": "Si2–Si3", "group": "SiH₃, which leaves", "length_ang": 4.008, "bond_order": 0, "charge": -0.05}, {"atoms": "Si2–O1", "group": "OH", "length_ang": 1.63, "bond_order": 0.82, "charge": -0.98, "hydrogen_bonds_accepted": 1, "angle_from_the_leaving_atom": 45}, {"atoms": "Si2–O5", "group": "OH", "length_ang": 1.655, "bond_order": 0.75, "charge": -0.95, "hydrogen_bonds_accepted": 0, "angle_from_the_leaving_atom": 101}, {"atoms": "Si2–H9", "group": "H", "length_ang": 1.483, "bond_order": 0.89, "charge": -0.2, "angle_from_the_leaving_atom": 151}, {"atoms": "Si2–H10", "group": "H", "length_ang": 1.491, "bond_order": 0.85, "charge": -0.24, "angle_from_the_leaving_atom": 74}], "other_changing_bonds": [{"atoms": "O1–H8", "length_ang": 1.201, "bond_order": 0.43}, {"atoms": "Si3–H8", "length_ang": 1.878, "bond_order": 0.5}], "other_imaginary_modes_counted_as_real_per_cm": ["43i"]}, {"point": "the products' complex", "molecules": "SiH₃O₂⁻ + SiH₄ + 3 H₂O", "free_energy_at_25_C_kJ_per_mol": {"ωB97M-V": -115.0, "PBE0-D3(BJ)": -93.9, "r²SCAN-D4": -110.3, "LC-ωPBE-D3(BJ)": -98.5, "CCSD(T)": -110.3, "ωB97M-V in C-PCM": -115.8}, "energy_without_thermal_terms_by_ωB97M-V_kJ_per_mol": -170.1, "centre": "Si2", "centre's_charge": 1.34, "centre's_neighbours": [{"atoms": "Si2–Si3", "group": "SiH₄, which leaves", "length_ang": 4.135, "bond_order": 0, "charge": 0.57}, {"atoms": "Si2–O1", "group": "O", "length_ang": 1.599, "bond_order": 0.95, "charge": -1.09, "hydrogen_bonds_accepted": 2}, {"atoms": "Si2–O6", "group": "OH", "length_ang": 1.667, "bond_order": 0.71, "charge": -0.95, "hydrogen_bonds_accepted": 0}, {"atoms": "Si2–H9", "group": "H", "length_ang": 1.494, "bond_order": 0.85, "charge": -0.24}, {"atoms": "Si2–H10", "group": "H", "length_ang": 1.5, "bond_order": 0.83, "charge": -0.25}], "imaginary_modes_counted_as_real_per_cm": ["17i"]}], "barrier": {"at_25_C_kJ_per_mol": {"ωB97M-V": 50.0, "PBE0-D3(BJ)": 53.0, "r²SCAN-D4": 50.1, "LC-ωPBE-D3(BJ)": 51.5, "CCSD(T)": 58.5, "ωB97M-V in C-PCM": 47.8}, "range_over_the_methods_kJ_per_mol": 10.7, "that_range_as_percent_of_ωB97M-V's_barrier": 21, "by_ωB97M-V_it_runs": "from the reactants' complex to saddle 1", "its_parts_by_ωB97M-V_kJ_per_mol": {"energy_in_a_vacuum": 36.1, "the_continuum": 8.5, "zero_point_energy": -1.9, "thermal_enthalpy": -4.9, "minus_T_times_entropy": 12.2}, "the_same_rise_by_the_structures'_B3LYP-D4_kJ_per_mol": 58.2}, "rates": [{"celsius": 25, "barrier_by_ωB97M-V_kJ_per_mol": 50.0, "log10_of_the_rate_per_second_with_1_mol_per_L_of_etchant": {"ωB97M-V": 4.0, "PBE0-D3(BJ)": 3.5, "r²SCAN-D4": 4.0, "LC-ωPBE-D3(BJ)": 3.8, "CCSD(T)": 2.5, "ωB97M-V in C-PCM": 4.4}, "log10_of_the_dilute_rate_constant_from_the_separate_reactants_by_ωB97M-V_L_per_mol_s": 5.8}, {"celsius": 80, "barrier_by_ωB97M-V_kJ_per_mol": 51.6, "log10_of_the_rate_per_second_with_1_mol_per_L_of_etchant": {"ωB97M-V": 5.2, "PBE0-D3(BJ)": 4.8, "r²SCAN-D4": 5.2, "LC-ωPBE-D3(BJ)": 4.2, "CCSD(T)": 4.0, "ωB97M-V in C-PCM": 5.6}}], "net_reaction": {"about": "That bond's reaction with the neutral reagent, between separate molecules in the continuum with no explicit water, each at 1 mol/L but for water, which is pure. Against eight measured equilibria, ωB97M-V's net reactions are 28 kJ/mol (109%) too favourable for the four in which HF replaces a borate's OH, and 6 (47%) off on average for the rest.", "smiles": "O + O[SiH2][SiH3] >> O[SiH2]O + [SiH4]", "free_energy_at_25_C_kJ_per_mol": {"ωB97M-V": -119.4, "PBE0-D3(BJ)": -98.7, "r²SCAN-D4": -112.8, "LC-ωPBE-D3(BJ)": -105.2, "CCSD(T)": -114.3, "ωB97M-V in C-PCM": -123.4}, "energy_without_thermal_terms_by_ωB97M-V_kJ_per_mol": -106.0}, "starts_in_the_search": 9230, "series": ["Si–SiH₃, with H or OH on the centre, in which what changes is the number of OH groups on the centre", "MH₂(OH)–M′H₃, in which what changes is the elements M and M′", "SiH₂(OH) bound to a larger piece of Si or SiGe, in which what changes is the group that leaves", "SiH₂(OH) bound to a substituted Si, in which what changes is the group that leaves", "SiH₂(OH) bound to a dopant, in which what changes is the group that leaves", "SiH₂(OH)–SiH₃ with each etchant"], "structures_ang": {"the separate cluster": ["O 1.200 1.192 0.939", "Si -0.329 0.684 0.506", "Si -0.036 -1.177 -0.893", "H 1.281 1.957 1.530", "H -1.120 0.325 1.715", "H -1.060 1.772 -0.199", "H 0.677 -2.265 -0.173", "H -1.366 -1.682 -1.326", "H 0.752 -0.807 -2.098"], "the reactants' complex": ["O -0.045 -0.580 -0.281", "Si 0.759 -0.794 -1.662", "Si 1.619 1.237 -2.505", "O 0.066 -1.912 1.977", "O -1.629 0.179 2.834", "O -0.272 1.753 0.910", "O -2.690 -0.685 0.138", "H 0.100 -1.444 1.085", "H -0.090 -1.388 -2.747", "H 1.921 -1.733 -1.522", "H 2.376 1.037 -3.775", "H 2.551 1.886 -1.537", "H 0.537 2.222 -2.790", "H 0.963 -1.842 2.335", "H -1.200 0.858 2.267", "H -1.059 -0.609 2.685", "H 0.609 2.023 1.207", "H -0.130 0.883 0.421", "H -1.726 -0.673 -0.115", "H -2.659 -0.417 1.074"], "saddle 1": ["O 1.448 -0.954 1.035", "Si 0.069 -1.861 0.835", "Si -0.689 -2.115 -1.365", "O -0.940 0.472 0.035", "O -0.392 1.931 2.055", "O 1.933 1.765 0.543", "O 0.382 1.686 -1.768", "H 1.483 -0.002 0.790", "H -1.019 -1.574 1.805", "H 0.588 -3.202 1.271", "H -2.131 -1.783 -1.521", "H -0.539 -3.524 -1.848", "H 0.094 -1.275 -2.311", "H -1.883 0.319 -0.111", "H -0.901 2.752 1.991", "H -0.700 1.348 1.257", "H 1.197 2.005 1.154", "H 1.517 1.827 -0.349", "H -0.218 1.165 -1.103", "H 0.700 1.021 -2.395"], "intermediate 1": ["O -1.784 -0.640 1.433", "Si -1.467 0.221 -0.170", "Si -0.151 -1.562 -1.010", "O 2.366 1.001 1.218", "O -1.021 1.262 -1.636", "O 0.631 -0.775 2.564", "O 1.558 1.868 -1.350", "H -2.204 -1.509 1.338", "H -2.916 0.199 -0.546", "H -0.907 1.329 0.652", "H 1.311 -1.299 -0.861", "H -0.364 -1.779 -2.475", "H -0.394 -2.884 -0.355", "H 1.709 0.383 1.608", "H -1.264 0.877 -2.492", "H 0.588 1.674 -1.510", "H -0.292 -0.779 2.177", "H 0.954 -1.681 2.452", "H 1.629 2.834 -1.374", "H 2.015 1.259 0.337"], "saddle 2": ["O 0.796 0.253 -0.628", "Si 0.115 0.745 0.835", "Si 2.519 2.365 1.251", "O -0.289 -1.846 -2.073", "O -2.614 -0.367 -1.702", "O -1.282 -0.233 0.758", "O -0.826 -2.921 0.492", "H 1.645 0.697 -0.780", "H -0.460 2.110 0.868", "H 0.641 0.214 2.110", "H 2.100 2.993 2.575", "H 2.975 3.637 0.543", "H 3.891 1.854 1.678", "H 0.203 -1.100 -1.658", "H -2.588 0.435 -2.245", "H -1.838 -0.902 -1.999", "H -0.482 -2.423 -1.302", "H -1.823 -0.152 -0.061", "H -1.660 -3.389 0.647", "H -1.024 -1.970 0.691"], "intermediate 2": ["O 0.859 -0.430 -1.600", "Si 2.253 -0.752 -0.774", "Si -0.425 2.368 -0.604", "O 0.289 0.143 2.237", "O 1.976 -1.323 0.742", "O -2.064 -0.958 1.380", "O -1.293 -2.045 -1.009", "H 0.438 0.490 -1.389", "H 2.966 -1.827 -1.494", "H 3.067 0.489 -0.719", "H -0.191 3.801 -1.070", "H -1.930 2.477 -0.376", "H -0.012 2.590 0.857", "H -0.585 -0.240 1.967", "H 1.388 -0.777 1.336", "H -1.949 -1.963 -1.717", "H -2.705 -0.255 1.196", "H -1.837 -1.336 0.493", "H -0.531 -1.485 -1.296", "H 0.285 1.035 1.843"], "saddle 3": ["O 0.805 -0.390 -1.541", "Si 2.212 -0.721 -0.787", "Si -0.456 2.266 -0.633", "O 0.336 0.003 2.326", "O 2.008 -1.400 0.709", "O -2.065 -0.877 1.363", "O -1.291 -1.976 -1.005", "H 0.312 0.665 -1.246", "H 2.997 -1.720 -1.553", "H 2.998 0.537 -0.648", "H -0.145 3.592 -1.297", "H -1.966 2.353 -0.538", "H -0.085 2.596 0.802", "H -0.555 -0.290 2.003", "H 1.430 -0.894 1.340", "H -1.932 -1.878 -1.725", "H -2.645 -0.125 1.168", "H -1.840 -1.264 0.477", "H -0.513 -1.408 -1.265", "H 0.395 0.932 2.049"], "the products' complex": ["O -0.678 0.224 -1.600", "Si -0.896 1.633 -0.876", "Si 2.160 -0.111 1.295", "O 1.619 -0.455 -2.678", "O -1.424 -1.952 -0.395", "O -0.763 1.590 0.785", "O -1.955 -0.627 1.918", "H 3.460 -0.784 1.556", "H 0.117 2.658 -1.269", "H -2.249 2.198 -1.194", "H 1.145 -1.139 0.975", "H 2.328 0.820 0.154", "H 1.763 0.640 2.510", "H 0.754 -0.171 -2.243", "H -1.116 -1.117 -0.888", "H -0.622 -2.480 -0.266", "H 2.310 -0.027 -2.152", "H -1.222 0.844 1.243", "H -2.916 -0.545 2.007", "H -1.816 -1.197 1.116"]}, "run_times": ["search by a learned potential (OrbMol-v2) plus a model of solvation, 2 runs (11 to 20 atoms): 298 to 1,389 s each on 16 vCPUs (AMD EPYC).", "convergence of saddles, with the descents to their ends, by B3LYP-D4 in C-PCM water, in PySCF, 5 runs (20 atoms): 114 to 525 s each on 8 vCPUs (AMD EPYC, Intel Xeon).", "relaxation of the lowest candidates by B3LYP-D4 in C-PCM water, in PySCF, 5 runs (20 atoms): 36 to 243 s each on 8 vCPUs (AMD EPYC, Intel Xeon).", "vibrations by B3LYP-D4 in C-PCM water, in PySCF, 7 runs (20 atoms): 211 to 358 s each on 16 vCPUs (AMD EPYC, Intel Xeon).", "search by a learned potential (OrbMol-v2) plus a model of solvation, 4 runs (3 to 9 atoms): 10 to 135 s each on 4 vCPUs (AMD EPYC).", "relaxation of the lowest candidates by B3LYP-D4 in C-PCM water, in PySCF, 5 runs (3 to 11 atoms): 15 to 108 s each on 4 vCPUs (AMD EPYC).", "vibrations by B3LYP-D4 in C-PCM water, in PySCF, 5 runs (3 to 11 atoms): 7 to 101 s each on 4 vCPUs (AMD EPYC).", "def2-TZVPD single points in PySCF, in four functionals in SMD water, and in ωB97M-V also in C-PCM and a vacuum, 12 runs (3 to 20 atoms): 18 to 392 s each on 4 vCPUs (AMD EPYC, Intel Xeon)."]}